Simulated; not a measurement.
{"series": "A free film of body-centred tetragonal (P4₂/mnm) AlN with (100) faces, at its crystal's own lattice, bare", "what_changes": "the thickness", "about": "These values are gathered from the members' own records, and the series may have further members that aren't given here. A pair of members is compared in the methods that have both. The methods disagree on it if two put it in opposite orders, each by more than any stated margin, and it's otherwise too close to tell if one is within that margin. Signs are counted likewise. A percentage is null where the mean size is within the margin. Agreement between methods doesn't show that they're right.", "quantities": [{"quantity": "the mean surface energy of its two faces, in J/m²", "methods_and_checks": ["Single points, in VASP unless another code is named, on r²SCAN+rVV10 structures that the learned potential PET-MAD searched, at 0 K with static nuclei. One-shot HSE06 is HSE06's energy and levels on r²SCAN+rVV10's orbitals, without self-consistency. r²SCAN+rVV10's bare surface energies, as means over Wulff shapes, against 17 measured on oxides, nearly all by calorimetry on powders: 28% off on average (our mark is 25%), and 7 are too large in size; the changes between them are 79% off (mark 50%), and 37 of 49 go the right way. This missed our marks. The measurements disagree too: monoclinic ZrO2 has 3.45 J/m² by its heat of solution (Radha et al., 2009), and 1.93 by that of adsorbing water (Drazin and Castro, 2015). r²SCAN+rVV10's shifts of the outer atoms, against 18 from diffraction on TiO2, Al2O3, MgO and ZnO: 64% off on average (our mark is 40%), and 12 are too large in size; 16 of 18 have the right sign. This missed our marks. A search with twice the effort, from another seed, found a lower form, by over 0.02 J/m², in 0 of 40 bare films that keep their phase. The largest gain was 0.00 J/m², or 0% of their mean surface energy. The records give the forms so found, but a film with no such start may have missed as much."], "members": [{"member": "2 layers", "note": "It has left its phase, as it was cut."}, {"member": "3 layers", "r²SCAN+rVV10": 1.888, "r²SCAN": 1.716, "PBEsol": 1.654, "LDA": 1.732, "one-shot HSE06": 1.621, "HSE06": 1.617}, {"member": "4 layers", "r²SCAN+rVV10": 1.927, "r²SCAN": 1.752, "PBEsol": 1.688, "LDA": 1.771, "one-shot HSE06": 1.661, "HSE06": 1.656}, {"member": "5 layers", "r²SCAN+rVV10": 1.935, "r²SCAN": 1.759, "PBEsol": 1.694, "LDA": 1.779, "one-shot HSE06": 1.668, "HSE06": 1.664}, {"member": "6 layers", "r²SCAN+rVV10": 1.937, "r²SCAN": 1.76, "PBEsol": 1.695, "LDA": 1.781, "one-shot HSE06": 1.669, "HSE06": 1.665}, {"member": "7 layers", "r²SCAN+rVV10": 1.938, "r²SCAN": 1.761, "PBEsol": 1.697, "LDA": 1.779, "one-shot HSE06": 1.67}, {"member": "8 layers", "r²SCAN+rVV10": 1.938, "r²SCAN": 1.76, "PBEsol": 1.696, "LDA": 1.78, "one-shot HSE06": 1.669}], "agreement": {"margin": 0.02, "all methods": {"on_each_member's_sign": {"agree": 6, "disagree": 0}, "on_each_pair's_order": {"agree": 5, "disagree": 0, "too_close_to_tell": 10}}, "r²SCAN against r²SCAN+rVV10": {"on_each_member's_sign": {"agree": 6, "disagree": 0}, "on_each_pair's_order": {"agree": 5, "disagree": 0, "too_close_to_tell": 10}, "mean_difference": -0.176, "mean_absolute_difference_as_percent_of_the_mean_size": 9.1, "mean_absolute_difference_in_changes_between_members_as_percent_of_their_mean_size": null}, "PBEsol against r²SCAN+rVV10": {"on_each_member's_sign": {"agree": 6, "disagree": 0}, "on_each_pair's_order": {"agree": 5, "disagree": 0, "too_close_to_tell": 10}, "mean_difference": -0.24, "mean_absolute_difference_as_percent_of_the_mean_size": 12.4, "mean_absolute_difference_in_changes_between_members_as_percent_of_their_mean_size": null}, "LDA against r²SCAN+rVV10": {"on_each_member's_sign": {"agree": 6, "disagree": 0}, "on_each_pair's_order": {"agree": 5, "disagree": 0, "too_close_to_tell": 10}, "mean_difference": -0.157, "mean_absolute_difference_as_percent_of_the_mean_size": 8.1, "mean_absolute_difference_in_changes_between_members_as_percent_of_their_mean_size": null}, "one-shot HSE06 against r²SCAN+rVV10": {"on_each_member's_sign": {"agree": 6, "disagree": 0}, "on_each_pair's_order": {"agree": 5, "disagree": 0, "too_close_to_tell": 10}, "mean_difference": -0.268, "mean_absolute_difference_as_percent_of_the_mean_size": 13.9, "mean_absolute_difference_in_changes_between_members_as_percent_of_their_mean_size": null}, "HSE06 against r²SCAN+rVV10": {"on_each_member's_sign": {"agree": 4, "disagree": 0}, "on_each_pair's_order": {"agree": 3, "disagree": 0, "too_close_to_tell": 3}, "mean_difference": -0.271, "mean_absolute_difference_as_percent_of_the_mean_size": 14.1, "mean_absolute_difference_in_changes_between_members_as_percent_of_their_mean_size": 1.9}}}, {"quantity": "the film's energy over the compound's usual crystal, in meV per cation", "methods_and_checks": ["Single points, in VASP unless another code is named, on r²SCAN+rVV10 structures that the learned potential PET-MAD searched, at 0 K with static nuclei. One-shot HSE06 is HSE06's energy and levels on r²SCAN+rVV10's orbitals, without self-consistency. r²SCAN+rVV10's bare surface energies, as means over Wulff shapes, against 17 measured on oxides, nearly all by calorimetry on powders: 28% off on average (our mark is 25%), and 7 are too large in size; the changes between them are 79% off (mark 50%), and 37 of 49 go the right way. This missed our marks. The measurements disagree too: monoclinic ZrO2 has 3.45 J/m² by its heat of solution (Radha et al., 2009), and 1.93 by that of adsorbing water (Drazin and Castro, 2015). r²SCAN+rVV10's shifts of the outer atoms, against 18 from diffraction on TiO2, Al2O3, MgO and ZnO: 64% off on average (our mark is 40%), and 12 are too large in size; 16 of 18 have the right sign. This missed our marks. A search with twice the effort, from another seed, found a lower form, by over 0.02 J/m², in 0 of 40 bare films that keep their phase. The largest gain was 0.00 J/m², or 0% of their mean surface energy. The records give the forms so found, but a film with no such start may have missed as much."], "members": [{"member": "2 layers", "note": "It has left its phase, as it was cut.", "r²SCAN+rVV10": 893.4, "r²SCAN": 801.6, "PBEsol": 802.0, "LDA": 825.3, "one-shot HSE06": 752.9, "HSE06": 751.4}, {"member": "3 layers", "r²SCAN+rVV10": 713.1, "r²SCAN": 646.9, "PBEsol": 639.0, "LDA": 669.8, "one-shot HSE06": 617.5, "HSE06": 616.2}, {"member": "4 layers", "r²SCAN+rVV10": 562.6, "r²SCAN": 510.1, "PBEsol": 507.1, "LDA": 532.5, "one-shot HSE06": 489.9, "HSE06": 488.9}, {"member": "5 layers", "r²SCAN+rVV10": 466.1, "r²SCAN": 422.2, "PBEsol": 422.2, "LDA": 443.9, "one-shot HSE06": 406.7, "HSE06": 406.0}, {"member": "6 layers", "r²SCAN+rVV10": 400.7, "r²SCAN": 362.6, "PBEsol": 364.8, "LDA": 383.7, "one-shot HSE06": 350.3, "HSE06": 349.6}, {"member": "7 layers", "r²SCAN+rVV10": 353.8, "r²SCAN": 320.1, "PBEsol": 324.0, "LDA": 340.3, "one-shot HSE06": 309.8}, {"member": "8 layers", "r²SCAN+rVV10": 318.5, "r²SCAN": 287.9, "PBEsol": 292.9, "LDA": 307.9, "one-shot HSE06": 279.4}], "agreement": {"margin": 3.0, "all methods": {"on_each_member's_sign": {"agree": 7, "disagree": 0}, "on_each_pair's_order": {"agree": 21, "disagree": 0}}, "r²SCAN against r²SCAN+rVV10": {"on_each_member's_sign": {"agree": 7, "disagree": 0}, "on_each_pair's_order": {"agree": 21, "disagree": 0}, "mean_difference": -51.0, "mean_absolute_difference_as_percent_of_the_mean_size": 9.6, "mean_absolute_difference_in_changes_between_members_as_percent_of_their_mean_size": 10.1}, "PBEsol against r²SCAN+rVV10": {"on_each_member's_sign": {"agree": 7, "disagree": 0}, "on_each_pair's_order": {"agree": 21, "disagree": 0}, "mean_difference": -50.9, "mean_absolute_difference_as_percent_of_the_mean_size": 9.6, "mean_absolute_difference_in_changes_between_members_as_percent_of_their_mean_size": 11.7}, "LDA against r²SCAN+rVV10": {"on_each_member's_sign": {"agree": 7, "disagree": 0}, "on_each_pair's_order": {"agree": 21, "disagree": 0}, "mean_difference": -29.3, "mean_absolute_difference_as_percent_of_the_mean_size": 5.5, "mean_absolute_difference_in_changes_between_members_as_percent_of_their_mean_size": 9.4}, "one-shot HSE06 against r²SCAN+rVV10": {"on_each_member's_sign": {"agree": 7, "disagree": 0}, "on_each_pair's_order": {"agree": 21, "disagree": 0}, "mean_difference": -71.7, "mean_absolute_difference_as_percent_of_the_mean_size": 13.5, "mean_absolute_difference_in_changes_between_members_as_percent_of_their_mean_size": 16.5}, "HSE06 against r²SCAN+rVV10": {"on_each_member's_sign": {"agree": 5, "disagree": 0}, "on_each_pair's_order": {"agree": 10, "disagree": 0}, "mean_difference": -84.8, "mean_absolute_difference_as_percent_of_the_mean_size": 14.0, "mean_absolute_difference_in_changes_between_members_as_percent_of_their_mean_size": 17.7}}}, {"quantity": "the film's gap, in eV", "methods_and_checks": ["Single points, in VASP unless another code is named, on r²SCAN+rVV10 structures that the learned potential PET-MAD searched, at 0 K with static nuclei. One-shot HSE06 is HSE06's energy and levels on r²SCAN+rVV10's orbitals, without self-consistency. The crystals' ionisation energies in HSE06, one-shot or self-consistent, against 9 from photoemission on oxides and GaN: 7% off on average (our mark is 10%), and 3 are too large in size; the changes between them are 71% off (mark 50%), and 24 of 27 go the right way. This missed our marks. A search with twice the effort, from another seed, found a lower form, by over 0.02 J/m², in 0 of 40 bare films that keep their phase. The largest gain was 0.00 J/m², or 0% of their mean surface energy. The records give the forms so found, but a film with no such start may have missed as much. One-shot gaps are wider than self-consistent ones by 10% in TiO2, 32% in CeO2, and within 5% of them in our other compounds that had both."], "members": [{"member": "2 layers", "note": "It has left its phase, as it was cut.", "r²SCAN+rVV10": 4.47, "one-shot HSE06": 5.11, "HSE06": 5.1}, {"member": "3 layers", "r²SCAN+rVV10": 3.63, "one-shot HSE06": 4.32, "HSE06": 4.32}, {"member": "4 layers", "r²SCAN+rVV10": 3.64, "one-shot HSE06": 4.34, "HSE06": 4.34}, {"member": "5 layers", "r²SCAN+rVV10": 3.7, "one-shot HSE06": 4.41, "HSE06": 4.41}, {"member": "6 layers", "r²SCAN+rVV10": 3.74, "one-shot HSE06": 4.43, "HSE06": 4.44}, {"member": "7 layers", "r²SCAN+rVV10": 3.77, "one-shot HSE06": 4.46}, {"member": "8 layers", "r²SCAN+rVV10": 3.78, "one-shot HSE06": 4.47}], "agreement": {"margin": 0.05, "all methods": {"on_each_member's_sign": {"agree": 7, "disagree": 0}, "on_each_pair's_order": {"agree": 15, "disagree": 0, "too_close_to_tell": 6}}, "one-shot HSE06 against r²SCAN+rVV10": {"on_each_member's_sign": {"agree": 7, "disagree": 0}, "on_each_pair's_order": {"agree": 15, "disagree": 0, "too_close_to_tell": 6}, "mean_difference": 0.687, "mean_absolute_difference_as_percent_of_the_mean_size": 18.0, "mean_absolute_difference_in_changes_between_members_as_percent_of_their_mean_size": 8.0}, "HSE06 against r²SCAN+rVV10": {"on_each_member's_sign": {"agree": 5, "disagree": 0}, "on_each_pair's_order": {"agree": 8, "disagree": 0, "too_close_to_tell": 2}, "mean_difference": 0.686, "mean_absolute_difference_as_percent_of_the_mean_size": 17.9, "mean_absolute_difference_in_changes_between_members_as_percent_of_their_mean_size": 9.6}}}, {"quantity": "the crystal's ionisation energy through the film's faces, as their mean, in eV", "methods_and_checks": ["Single points, in VASP unless another code is named, on r²SCAN+rVV10 structures that the learned potential PET-MAD searched, at 0 K with static nuclei. One-shot HSE06 is HSE06's energy and levels on r²SCAN+rVV10's orbitals, without self-consistency. The crystals' ionisation energies in HSE06, one-shot or self-consistent, against 9 from photoemission on oxides and GaN: 7% off on average (our mark is 10%), and 3 are too large in size; the changes between them are 71% off (mark 50%), and 24 of 27 go the right way. This missed our marks. A search with twice the effort, from another seed, found a lower form, by over 0.02 J/m², in 0 of 40 bare films that keep their phase. The largest gain was 0.00 J/m², or 0% of their mean surface energy. The records give the forms so found, but a film with no such start may have missed as much. One-shot gaps are wider than self-consistent ones by 10% in TiO2, 32% in CeO2, and within 5% of them in our other compounds that had both."], "members": [{"member": "2 layers", "note": "It has left its phase, as it was cut."}, {"member": "3 layers", "r²SCAN+rVV10": 6.11, "one-shot HSE06": 6.67, "HSE06": 6.56}, {"member": "4 layers", "r²SCAN+rVV10": 6.17, "one-shot HSE06": 6.73, "HSE06": 6.62}, {"member": "5 layers", "r²SCAN+rVV10": 6.22, "one-shot HSE06": 6.79, "HSE06": 6.68}, {"member": "6 layers", "r²SCAN+rVV10": 6.22, "one-shot HSE06": 6.79, "HSE06": 6.68}, {"member": "7 layers", "r²SCAN+rVV10": 6.21, "one-shot HSE06": 6.78}, {"member": "8 layers", "r²SCAN+rVV10": 6.22, "one-shot HSE06": 6.78}], "agreement": {"margin": 0.05, "all methods": {"on_each_member's_sign": {"agree": 6, "disagree": 0}, "on_each_pair's_order": {"agree": 5, "disagree": 0, "too_close_to_tell": 10}}, "one-shot HSE06 against r²SCAN+rVV10": {"on_each_member's_sign": {"agree": 6, "disagree": 0}, "on_each_pair's_order": {"agree": 5, "disagree": 0, "too_close_to_tell": 10}, "mean_difference": 0.565, "mean_absolute_difference_as_percent_of_the_mean_size": 9.1, "mean_absolute_difference_in_changes_between_members_as_percent_of_their_mean_size": null}, "HSE06 against r²SCAN+rVV10": {"on_each_member's_sign": {"agree": 4, "disagree": 0}, "on_each_pair's_order": {"agree": 3, "disagree": 0, "too_close_to_tell": 3}, "mean_difference": 0.455, "mean_absolute_difference_as_percent_of_the_mean_size": 7.4, "mean_absolute_difference_in_changes_between_members_as_percent_of_their_mean_size": 10.5}}}, {"quantity": "the mean surface stress, in N/m", "methods_and_checks": ["Single points, in VASP unless another code is named, on r²SCAN+rVV10 structures that the learned potential PET-MAD searched, at 0 K with static nuclei. One-shot HSE06 is HSE06's energy and levels on r²SCAN+rVV10's orbitals, without self-consistency. It hasn't been checked against measurements. A search with twice the effort, from another seed, found a lower form, by over 0.02 J/m², in 0 of 40 bare films that keep their phase. The largest gain was 0.00 J/m², or 0% of their mean surface energy. The records give the forms so found, but a film with no such start may have missed as much."], "members": [{"member": "2 layers", "note": "It has left its phase, as it was cut."}, {"member": "3 layers", "r²SCAN+rVV10": -3.37}, {"member": "4 layers", "r²SCAN+rVV10": -2.9}, {"member": "5 layers", "r²SCAN+rVV10": -2.77}, {"member": "6 layers", "r²SCAN+rVV10": -2.7}, {"member": "7 layers", "r²SCAN+rVV10": -2.86}, {"member": "8 layers", "r²SCAN+rVV10": -2.77}]}]}